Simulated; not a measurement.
{"formula": "NpAu2Si2", "space_group": "I4/mmm", "property": "Mössbauer parameters", "of": {"nucleus": "197Au"}, "method": {"name": "r²SCAN", "program": "dft", "known_error": "Those of linear gold(I) were 11 to 38% too small, and those of square-planar gold(III) up to 1.9 mm/s off, most of all where the measured one is near zero. These runs use the DFT code's usual PAW data, as the ground state did."}, "notes": ["The hyperfine field rests on the calculated magnetic order, leaves out its orbital and dipolar parts, which can be as large, and isn't given as a value. It has hardly been tested at this nucleus, and may be several times off.", "Spin–orbit coupling is left out, which can move the gradients at and beside Np and Au. In our tests it moved some heavy elements' by next to nothing, and Bi's in Bi₂Se₃ by over half.", "The gradients are those of the magnetic state, whose order, uneven filling of the orbitals or slight distortion can give a site a gradient or an asymmetry that the structure's symmetry forbids.", "The remaining notes are on the crystal's structure and ground state.", "A partly filled 5f shell has several states in r²SCAN, and a calculation can end in one that is up to 0.1 eV per atom above the lowest, with another gap and another ranking of the magnetic orders. In our tests, r²SCAN's volumes for metals with moments on uranium, plutonium or americium ran from 6% too small to 15% too large.", "The ground state's moments on neptunium are the spins alone, without the orbital moments that spin–orbit coupling brings. The real moments on neptunium, and their order, may be quite different, and in many such metals they vanish.", "DFT can miss strong correlation in the 5f bands of neptunium, so the real states at the Fermi level may be quite different.", "r²SCAN can give a metal moments that are too large, or that the real one lacks, and can choose the wrong order."], "caution": "The crystal's structure or ground state is in some doubt; see the notes after the results.", "structure": {"cell": {"a": 4.276, "c": 10.286}, "sites": [["Np", "2a", 0, 0, 0], ["Au", "4d", 0, 0.5, 0.25], ["Si", "4e", 0, 0, 0.3877]], "relaxed_in": "r²SCAN", "starting_structure": "a measured one from the Crystallography Open Database"}, "values": {"sites": {"Au": {"isomer_shift_mm_per_s": null, "quadrupole_splitting_mm_per_s": -1.44, "Vzz_1e21_V_per_m2": -13.5, "asymmetry": 0.09, "Vzz_axis": "along c", "contact_hyperfine_field_T": null}}}, "ground_state": {"method": "r²SCAN", "program": "dft", "energy_above_hull_meV_per_atom": 0, "magnetic_order": "antiferromagnetic"}, "notes_on_the_results": {"notes": ["The parameters are for atoms at rest. Velocities are for the γ ray of 77.3 keV. The splitting has the sign of eQVzz, for the ground level's tabulated quadrupole moment Q of +547 mb (Stone, IAEA, INDC(NDS)-0833, 2021).", "At Au the isomer shift comes out as +2.20 mm/s.", "At Au the calculation gives a contact hyperfine field of size 0.4 T.", "The isomer shift is against a source in Pt, from the density at the nucleus by a straight line that is fitted to the measured shifts of 12 sites. It misses those by nearly a fifth of their range, so the shift isn't given as a value.", "The remaining notes are on the crystal's structure and ground state.", "In its magnetic order, a distortion shifts atoms by up to 0.02 Å, which is averaged out in the structure that is given.", "We don't give the band gap with spin–orbit coupling, which is in doubt."]}, "run_times": {"this_property": ["r²SCAN single point with electric field gradients, 3 runs (10 atoms, 2,304 k-points, spin-polarised): 5.2 to 12 min each on 16 vCPUs (Intel Xeon), summing to 24 min.", "r²SCAN search for the lowest filling of the orbitals with electric field gradients (10 atoms, 2,304 k-points, spin-polarised): 27 min on 16 vCPUs (Intel Xeon).", "r²SCAN single point with electric field gradients on a coarser k-mesh as a check, 3 runs (10 atoms, 1,080 k-points, spin-polarised): 2.4 to 3.3 min each on 16 vCPUs (Intel Xeon), summing to 8.6 min.", "r²SCAN search for the lowest filling of the orbitals with electric field gradients on a coarser k-mesh as a check (10 atoms, 1,080 k-points, spin-polarised): 15 min on 16 vCPUs (Intel Xeon).", "Together these used 20 vCPU-hours."]}}